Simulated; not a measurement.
{"formula": "Ti5MoGa2", "space_group": "P-4m2", "property": "magnetic ordering temperature, exchange couplings and magnons", "method": {"name": "r²SCAN linear response, with a classical Monte Carlo", "program": "The DFT code and UppASD 6.0.2"}, "notes": ["The spins are turned slightly, with all the electrons free to relax, and the energy is mapped on E = −Σ J e·e over pairs of unit vectors, so a positive J favours parallel spins.", "The model leaves out anisotropy, which can hold a collinear order against a small gain.", "The Curie–Weiss temperature is much rougher than an ordering temperature, and can have the wrong sign where couplings compete.", "A coupling's neighbours are the number of such pairs that an atom of its first site has, on average.", "An element's sites are numbered as they come in the structure."], "caution": "Some of these results are doubtful; see the notes after them.", "structure": {"cell": {"a": 5.043, "c": 5.004}, "sites": [["Ti", "1a", 0, 0, 0], ["Ti", "4k", 0.2495, 0.5, 0.2591], ["Mo", "1d", 0, 0, 0.5], ["Ga", "2g", 0, 0.5, 0.7502]], "relaxed_in": "r²SCAN", "starting_structure": "a calculated one from the Open Quantum Materials Database"}, "values": {"curie_temperature_K": null, "mean_field_temperature_K": null, "curie_weiss_temperature_K": 81, "model_keeps_the_order": false, "magnon_bandwidth_meV": null, "mean_spins_with_what_they_induce_μB": {"Ti1": 0.49, "Ti2": 0.44}, "chief_couplings": [{"pair": "Ti2–Ti2", "distance_Å": 2.52, "neighbours": 1, "J_meV": 2.98}, {"pair": "Ti2–Ti2", "distance_Å": 2.52, "neighbours": 1, "J_meV": -1.47}, {"pair": "Ti2–Ti2", "distance_Å": 3.0, "neighbours": 2, "J_meV": 0.26}, {"pair": "Ti2–Ti2", "distance_Å": 3.15, "neighbours": 2, "J_meV": 0.49}, {"pair": "Ti2–Ti2", "distance_Å": 4.76, "neighbours": 4, "J_meV": 0.85}, {"pair": "Ti2–Ti2", "distance_Å": 5.04, "neighbours": 2, "J_meV": -6.58}, {"pair": "Ti2–Ti2", "distance_Å": 5.04, "neighbours": 2, "J_meV": 0.8}, {"pair": "Ti2–Ti2", "distance_Å": 7.56, "neighbours": 2, "J_meV": 2.63}, {"pair": "Ti1–Ti2", "distance_Å": 3.1, "neighbours": 8, "J_meV": 2.92}, {"pair": "Ti1–Ti2", "distance_Å": 4.66, "neighbours": 8, "J_meV": 2.07}, {"pair": "Ti1–Ti2", "distance_Å": 4.73, "neighbours": 8, "J_meV": 1.36}]}, "ground_state": {"method": "r²SCAN", "program": "dft", "energy_above_hull_meV_per_atom": 58, "magnetic_order": "ferromagnetic"}, "notes_on_the_results": {"notes": ["In this calculation it is a metal.", "All of one atom's couplings add up to: Ti1 +50.4, Ti2 +12.0 meV. The model fades them out between 12 and 24 Å, and each sum is of the faded ones, though the chief couplings are given whole.", "Cooled in UppASD, the model ends in a spiral or canted state, 4.6 meV per spin below this order. That gain is 31.7% of the cooled state's energy. In that state the Ti1–Ti2 pairs at 4.73 Å that are parallel in this order have a mean cosine of −0.58, and the Ti2–Ti2 pairs at 5.04 Å that are parallel in this order have a mean cosine of +0.04.", "In a classical Monte Carlo (UppASD) the cooled state orders at 79 K, against 117 K in mean field. Since that state isn't the collinear order that was calculated, neither of its temperatures is given as a value. Couplings from small turns may not hold so far from the calculated order, so they suggest only that turning some spins would lower it. In one direction its order has next to no stiffness, since its layers or chains are hardly coupled or since couplings cancel, and a lone layer or chain of such spins never quite orders. So the Monte Carlo's figure is only an estimate: the temperature at which the order spreads across the finite sample that was simulated, or across one of its layers. Whether and where the real crystal orders would depend on its anisotropy and on quantum fluctuations, which are left out.", "The response is on a k-mesh of 686 points, with a smearing of 0.1 eV.", "A metal's distant couplings converge slowly. In our test on 142 metals of up to 16 atoms, by the force theorem, a k-mesh 1.5 times as fine, with the couplings faded out by 36 Å, changed the mean-field temperature by a median 1%. It changed those stiffnesses and magnon speeds that we would give as values by a median 3%, and one in ten by over 14%, and it reversed the order's stability against small turns in 9 of the metals.", "The remaining notes are on the crystal's structure and ground state.", "DFT often gives a metal weak moments that the real one lacks, so this one's may not be real."]}, "run_times": {"this_property": ["r²SCAN single point (8 atoms, 108 k-points, spin-polarised, light settings): 12 s on 4 vCPUs (AMD EPYC).", "r²SCAN single point with exchange couplings (8 atoms, 686 k-points, spin-polarised): 14 min on 16 vCPUs (Intel Xeon).", "UppASD, classical Heisenberg Monte Carlo temperature scan with the model's ground state (5 spins and 5,690 couplings per cell, supercells of some thousands of spins): 16 min on 4 vCPUs (AMD EPYC).", "Together these used 4.8 vCPU-hours."]}}